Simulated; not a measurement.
{"formula": "VRuRhGa", "space_group": "P4mm", "property": "magnetic ground state among collinear orders", "method": {"name": "r²SCAN", "program": "dft", "known_error": "On metals of V to Ni other than oxides and halides in our tests, it told rightly whether a magnet has a net moment or is an antiferromagnet in 82 of 96, made strong magnets' net moments 14% too large on average, and gave moments to 13 of 22 that have no magnetic order. Its competing phases and elements may have used any of our builds. Put on one zero, their energies agreed within 0.13 meV per atom in nine of ten, but about one magnetic run in fifty ended in another state."}, "notes": ["The moments are spins alone, and a site's is that within a sphere whose radius is about 0.4 of its atom's shortest bond.", "The polarisation is averaged over about 0.1 eV.", "Moments that are too large can reverse the polarisation's sign, as they do in iron.", "In our tests r²SCAN made most magnetic metals' net moments too large, a few by over half. A weak moment can be several times too large, and even a large one may not be real."], "caution": "Some of these results are doubtful; see the notes after them.", "structure": {"cell": {"a": 3.013, "c": 5.955}, "sites": [["V", "1a", 0, 0, 0], ["Ru", "1b", 0.5, 0.5, 0.2386], ["Rh", "1b", 0.5, 0.5, 0.7385], ["Ga", "1a", 0, 0, 0.4924]], "relaxed_in": "r²SCAN", "starting_structure": "a calculated one from the Alexandria database"}, "values": {"magnetic_order": "ferromagnetic", "kind_of_order_is_decided_in_this_method": false, "net_moment_μB_per_formula_unit": 1.15, "magnetisation_T": 0.25, "site_moments_μB": {"V": 1.0, "Ru": -0.12, "Rh": 0.17}, "spin_polarisation_at_fermi_level_percent": 84, "list_of_orders": [{"order": "parallel spins", "energy_meV_per_magnetic_atom": 0}, {"order": "spins opposed in none of the V–V pairs at 3.01 Å, none at 4.26 Å and all at 5.96 Å", "energy_meV_per_magnetic_atom": 3.8}, {"order": "spins opposed in 1/4 of the V–V pairs at 3.01 Å, half at 4.26 Å and none at 5.96 Å", "energy_meV_per_magnetic_atom": 24}, {"order": "spins opposed in half of the V–V pairs at 3.01 Å, half at 4.26 Å and all at 5.96 Å (0.8 μB on V)", "energy_meV_per_magnetic_atom": 48}]}, "ground_state": {"method": "r²SCAN", "program": "dft", "energy_above_hull_meV_per_atom": 72}, "notes_on_the_results": {"notes": ["By their coarse meshes of k-points, the list's energies can be several meV off.", "The magnetic order is undecided, since the lowest states are too close to rank with confidence. One of them has opposed spins and no net moment, and the values are for another.", "This is the lowest state found from nine collinear starts. The list's distances and energies, per V, are from rougher runs with fewer k-points, on the structure relaxed from parallel spins. With the two compared states relaxed and with the full k-points, the best other state lies 3.6 meV per V higher. The list leaves out further states, from +63 up."]}}